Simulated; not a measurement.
{"formula": "Mg2B2O5", "space_group": "P-1", "property": "point defect", "of": {"defect": "F on O's site", "site": ["O", "2i", 0.2708, 0.7249, 0.5053]}, "method": {"name": "HSE06 supercell at one k-point, with the atoms held where r²SCAN left them after a search in PBEsol, and corrected for its size", "program": "VASP 6.6.1, with our DFT code for the band gap and the permittivities, and pydefect 0.10.1 for the correction", "known_error": "Twenty donors' levels were 0.13 eV from measured ones on average, but the eight deeper than 0.1 eV were 0.3 off and the worst 1.2."}, "notes": ["Only the nearest neighbours are listed, so longer bonds may be left out.", "The remaining notes are on the crystal's structure and ground state.", "The gap in r²SCAN is typically 20 to 30% too narrow, by our tests."], "caution": "Some of these results are doubtful; see the notes after them.", "structure": {"cell": {"a": 3.111, "b": 6.162, "c": 9.202, "alpha": 104.43, "beta": 90.26, "gamma": 92.08}, "sites": [["Mg", "2i", 0.2313, 0.2098, 0.3543], ["Mg", "2i", 0.2657, 0.6271, 0.8973], ["B", "2i", 0.1644, 0.1205, 0.8308], ["B", "2i", 0.1995, 0.6817, 0.3569], ["O", "2i", 0.0632, 0.8618, 0.3001], ["O", "2i", 0.2357, 0.3042, 0.9466], ["O", "2i", 0.2416, 0.4775, 0.2583], ["O", "2i", 0.2708, 0.7249, 0.5053], ["O", "2i", 0.2771, 0.9069, 0.8197]], "relaxed_in": "r²SCAN", "starting_structure": "a measured one from the Crystallography Open Database"}, "values": {"host_band_gap_eV": 7.17, "stable_charges": [1, -1], "transition_levels": [{"charges": "+1/-1", "above_valence_band_eV": 4.85, "below_conduction_band_eV": 2.32}]}, "ground_state": {"method": "r²SCAN", "program": "our DFT code", "energy_above_hull_meV_per_atom": 0, "magnetic_order": "none"}, "notes_on_the_results": {"notes": ["Charges from +1 to −1 were calculated, in a supercell of 108 atoms whose images lie 10.3 Å apart. There, at one mean-value k-point, away from Γ, VASP relaxed twelve defect structures with PBEsol, and then, with r²SCAN, the best at each charge that the defect held. A relaxation stops, often at its first step in the second functional, once it is predicted to gain under 4 meV more in the first or 8 meV in the second, and that gain is counted. One that runs out of steps may have up to 50 meV left. The size correction (after Kumagai and Oba) uses a static permittivity of 6.2 to 7.3 by axis. Of three sites it is on the one that is lowest at a charge of +1, by 0.54 and 0.99 eV in PBEsol. Its other charges were started only there, and on another site its levels may differ. Of the five sites that O has, only three were calculated.", "VASP then ran HSE06 on three of the defect's structures and on the perfect cell, with the atoms held. Those are the states that were stable in r²SCAN or might become so, and the hybrid hasn't tested any other charge. The valence-band top is the perfect cell's highest level, moved by r²SCAN's step from its k-point to the true top, and the gap of 7.2 eV is HSE06's by our DFT code.", "As the Fermi level rises through the gap, the defect's charge goes from +1 to −1. (+1/−1) lies 4.85 eV above the valence-band top and 2.32 eV below the conduction-band bottom. It takes more than one electron at once (negative U), and there the charge 0 lies 0.56 eV higher.", "Counting from the valence-band top, the study from r²SCAN's energies, in the same gap, has (+1/−1) at 4.83 eV.", "At a charge of +1, it has 1 B at 1.42 Å and 1 Mg at 2.14 Å, where O had 1 B at 1.34 Å and 2 Mg at 1.98 to 2.02 Å (of which 1 Mg is now 2.24 Å away). At a charge of −1, it has 2 Mg at 1.90 to 1.97 Å and 1 B at 2.20 Å, where O had 1 B at 1.34 Å and 2 Mg at 1.98 to 2.02 Å, and one B atom has moved 0.9 Å away from the defect's site.", "HSE06 often makes so wide a gap too narrow, by a few tenths of an eV or, in the widest, by over 2 eV, so levels may lie further from one edge or both than is given, and one just inside the true gap may be missed."]}, "run_times": {"this_property": ["Our DFT code, r²SCAN single point (18 atoms, 60 k-points): 12 s on 4 vCPUs (AMD EPYC).", "Our DFT code, HSE06 single point with band energies (18 atoms, 30 k-points, bands at 1 k-point): 47 s on 16 vCPUs (AMD EPYC).", "Our DFT code, r²SCAN single point with band energies (18 atoms, 120 k-points, bands at 4 k-points): 9 s on 16 vCPUs (AMD EPYC).", "Our DFT code, r²SCAN DFPT Γ-point phonons, permittivity and Born charges with their ground state (18 atoms, 60 k-points, further k-points of its own for the field's response): 32 s on 16 vCPUs (AMD EPYC).", "pydefect, finite-size charge corrections, 13 runs: 2 to 4 s each on 4 vCPUs (AMD EPYC), summing to 41 s.", "Its runs, timed or not, include those on the perfect crystal, and the semilocal search for the defect's structures."]}}